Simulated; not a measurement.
{"title": "Diffusion of Ir through TiN, by Ti vacancies", "series": ["Guests in TiN, on the Ti site", "Ir in conducting nitrides, on a metal's site"], "method": "Plane-wave PAW DFT in our DFT code, in a neutral periodic cell of the ideal crystal, of fixed size, at 0 K, with no zero-point energy or spin–orbit coupling. The learned potential PET-OMat-S 1.0 proposed starting structures, and gives none of the values. r²SCAN relaxed them with quicker settings: a 2×2×2 k-mesh, a smearing of 0.2 eV, coarser grids, larger cores for a host's late metals, and plane waves that fade out around 390 eV. r²SCAN's energies are single points at those structures, on a 6×6×6 mesh (interpolated from a coarser one) with that cutoff at 570 eV and a search for lower electronic and magnetic states, and are extrapolated from a smearing of 0.1 eV to none. PBEsol, RPBE and optB86b-vdW gave single points on the coarse mesh, with spin only where r²SCAN has moments and with those structures stretched to each one's own lattice, and take r²SCAN's correction for the mesh.", "search": "The potential found 5 forms and tried 44 paths between them. r²SCAN then made 6 relaxations, screened the saddles that could matter by single points, and made 7 climbing-image elastic bands, from bent starts. No saddle's vibrations were calculated. The search allows one vacancy, within 5.4 Å of the guest, and at most one host atom on a wrong site, so it leaves out clusters of vacancies. This is diffusion through the perfect lattice, while in a real film grain boundaries are often much faster.", "definitions": "The migration barrier is the highest saddle of the lowest path found on which the guest can travel without end, over the defect's lowest form. The pair has to travel as a whole, so the vacancy must also get round the guest, or leave it and come back. A binding energy is positive where the two attract. The activation energies are the highest saddle over the lone guest on its site, with and without the cost of making the vacancy, and hold at low temperature while few guests are paired. But where a vacancy costs less than the binding energy, most guests on these sites are paired in equilibrium, so the one with equilibrium vacancies counts from the pair, and equals the migration barrier. Clusters aren't allowed for. A guest that prefers another sort of site has to pay that difference too. A removed host atom goes to a reservoir at either of two limits. Each is where the host meets that pure element (hexagonal close-packed Ti; N₂ gas) or, if that comes first, where the other element's vacancies cost nothing. Each method has its own limits, which are named as in r²SCAN. These are outer bounds, which ignore antisites, the host's other compounds and any that the guest would form. A relaxation volume is by how much the defect would swell a free crystal, and directions are on the conventional cell's three axes.", "known_errors": "Against measurements, the main method's activation energies with equilibrium vacancies, taken at a pure element's chemical potential or midway between the two and not at these records' narrower limits, were 51% off on average (2.25 eV, and at worst 101% too high, for Mo in MoSi₂) for 10 cases in TiC, ZrC, NbC, NiAl, MoSi₂, TiSi₂, CoSi₂ and TiN, and 9 were too high. That misses our mark for the values. The other functionals erred alike. The cell's size and the search's limits explain a part. The rest, which wasn't tested, is probably that real samples are off stoichiometry, and diffuse by clusters of defects or along boundaries. So diffusion in a real film may be many decades faster. The barrier wasn't checked apart from the other terms. In tests, a final mesh 1.6 times as dense moved 9 barriers by 0.01 eV on average (0.4% of their size, and 0.03 eV at most), and 21 vacancies' formation energies by 0.03 eV on average (1.4% of their size, and 0.13 eV at most). Cells of twice the size moved 14 barriers by 0.09 eV on average (3.0% of their size, and 0.39 eV at most), and 12 vacancies' formation energies by 0.07 eV on average (2.3% of their size, and 0.29 eV at most). VASP in our DFT code's place moved 7 barriers by 0.01 eV on average (0.3% of their size, and 0.02 eV at most), and 4 vacancies' formation energies by 0.01 eV on average (0.3% of their size, and 0.02 eV at most). The search can miss a lower path or form. Of 53 routes that a test searched again, twice as hard and with other potentials, 4 ended with a saddle or a resting form over 0.1 eV lower, and 2 with one that much higher, by up to 23% of the barrier. Binding energies are less sure in proportion. The denser mesh moved 7 of them by 0.03 eV on average (9% of their size, and 0.06 eV at most), and the larger cells moved 10 by 0.04 eV (10%, and 0.14 eV at most).", "host": {"name": "TiN", "structure": "rock salt", "space_group": "Fm-3m (225)", "r²SCAN lattice constants, Å": [4.232, 4.232, 4.232], "r²SCAN bulk modulus, GPa": 296, "supercell": "128 sites, at least 11.97 Å from their images", "formation energy, eV per atom": {"r²SCAN": -1.95, "PBEsol": -1.93, "RPBE": -1.52, "optB86b-vdW": -1.94}, "r²SCAN mean Bader charges, e": {"Ti": 1.83, "N": -1.83}, "r²SCAN chemical potentials, in eV from the pure elements'": {"Ti-rich (where N vacancies cost nothing)": {"Ti": -0.89, "N": -3.01}, "N-rich (where Ti vacancies cost nothing)": {"Ti": -3.1, "N": -0.8}}}, "values": {"migration barrier, eV": {"r²SCAN": 3.82, "PBEsol": 3.86, "RPBE": 3.44, "optB86b-vdW": 3.78}, "vacancy's formation energy, eV": {"against pure Ti": {"r²SCAN": 3.1, "PBEsol": 3.63, "RPBE": 2.75, "optB86b-vdW": 3.46}, "Ti-rich (where N vacancies cost nothing)": {"r²SCAN": 2.22, "PBEsol": 2.54, "RPBE": 1.76, "optB86b-vdW": 2.52}, "N-rich (where Ti vacancies cost nothing)": {"r²SCAN": 0.0, "PBEsol": 0.0, "RPBE": 0.0, "optB86b-vdW": 0.0}}, "activation energy with equilibrium vacancies, eV": {"Ti-rich (where N vacancies cost nothing)": {"r²SCAN": 5.63, "PBEsol": 6.0, "RPBE": 4.81, "optB86b-vdW": 5.9}, "N-rich (where Ti vacancies cost nothing)": {"r²SCAN": 3.82, "PBEsol": 3.86, "RPBE": 3.44, "optB86b-vdW": 3.78}}, "binding energy of the lowest pair, eV": {"r²SCAN": 0.4, "PBEsol": 0.41, "RPBE": 0.39, "optB86b-vdW": 0.39}, "activation energy at a fixed concentration of vacancies, eV": {"r²SCAN": 3.42, "PBEsol": 3.46, "RPBE": 3.05, "optB86b-vdW": 3.39}, "r²SCAN binding energy of a pair 5.18 Å apart, partly with the quicker settings, eV": 0.05, "the path's highest hop that moves the guest": {"in which": "the guest moves 2.8 Å", "its top over the lowest pair, eV": {"r²SCAN": 1.82, "PBEsol": 2.15, "RPBE": 1.57, "optB86b-vdW": 1.93}}, "directions": "That barrier is for travel in all three dimensions.", "agreement": "r²SCAN, PBEsol, RPBE and optB86b-vdW put the migration barrier from 3.44 to 3.86 eV, a spread of 11% of r²SCAN's value."}, "rates": {"about": "Each is log₁₀ of a rate in s⁻¹, as ν exp(−E/kT) with that functional's energy. ν is 6.6 THz, the frequency in a sine-shaped well of the limiting hop's r²SCAN height, length and mass. That leaves out the entropy and the number of equivalent hops, which can add two or more decades, and an error of 0.1 eV is 0.75 decades at 400 °C.", "one pair's passages over the highest saddle": {"100 °C": {"r²SCAN": -38.8, "PBEsol": -39.4, "RPBE": -33.6, "optB86b-vdW": -38.2}, "400 °C": {"r²SCAN": -15.8, "PBEsol": -16.1, "RPBE": -12.9, "optB86b-vdW": -15.5}, "800 °C": {"r²SCAN": -5.1, "PBEsol": -5.3, "RPBE": -3.3, "optB86b-vdW": -4.9}}}, "the lowest form, in r²SCAN": {"form": "The guest is on a site of Ti, 0.01 Å from its centre. Empty site: Ti (4.2 Å from the guest).", "guest's nearest atoms' distances, Å": {"N": [2.09, 2.13, 2.13, 2.13, 2.13, 2.16]}, "guest's Bader charge, e": 0.99, "guest's Bader volume, Å³": 12.7, "guest's moment, μB": 0.0, "relaxation volume, Å³": -1.3, "atoms around the guest (x y z from it, Å)": "N 2.09 0.00 0.00; N 0.01 0.00 -2.13; N 0.01 -2.13 0.00; N 0.01 0.00 2.13; N 0.01 2.13 0.00; N -2.16 0.00 0.00; Ti -2.12 -2.11 0.00; Ti -2.12 0.00 -2.12; Ti -2.12 2.12 0.00; Ti -2.12 0.00 2.12; Ti 0.01 -2.13 -2.13; Ti 0.00 2.13 -2.13; Ti 0.00 -2.13 2.13; Ti 0.00 2.13 2.13; Ti 2.20 2.08 0.00; Ti 2.20 0.00 2.08; Ti 2.20 0.00 -2.08; Ti 2.20 -2.08 0.00"}, "the highest saddle, in r²SCAN": {"on a hop in which": "an atom of Ti moves 2.86 Å", "that atom's nearest atoms' distances, Å": {"N": [1.85, 1.87, 2.12, 2.12]}, "guest's nearest atoms' distances, Å": {"N": [2.08, 2.09, 2.09, 2.17, 2.17, 2.23], "Ti": [2.44]}, "guest's Bader charge, e": 0.92, "guest's Bader volume, Å³": 12.7, "guest's moment, μB": 0.0, "relaxation volume, Å³": 5.1, "atoms around the guest (x y z from it, Å)": "N 0.12 -0.12 -2.08; N -2.08 -0.11 0.09; N 0.11 2.08 0.09; N 0.22 -2.15 0.17; N 2.16 -0.21 0.17; N -0.11 0.11 2.22; Ti 1.18 -1.18 1.79; Ti -2.03 2.03 0.09; Ti -2.03 -0.11 -2.06; Ti 0.12 2.04 -2.06; Ti -1.99 -2.23 0.16; Ti 2.24 1.99 0.15; Ti 0.13 -2.25 -2.03; Ti 2.25 -0.13 -2.03; Ti -2.08 -0.14 2.25; Ti 0.14 2.09 2.25; Ti 2.38 -2.38 -0.04; N -1.99 2.00 -2.03"}, "path": {"about": "Energies here are r²SCAN's with the quicker settings, over form A, which is the lowest with the final ones. These hops can be repeated without end, and each round advances the guest by 1.5 Å along [1 0 -1] on average.", "forms": {"A": {"energy, eV": 0.0, "form": "The guest is on a site of Ti, 0.01 Å from its centre. Empty site: Ti (4.2 Å from the guest)."}, "B": {"energy, eV": 0.25, "form": "The guest is on a site of Ti, 0.1 Å from its centre. Empty site: Ti (2.9 Å from the guest)."}}, "hops": [{"from": "B", "to": "B", "in which": "an atom of Ti moves 2.86 Å", "top, eV": 3.84}, {"from": "B", "to": "B", "in which": "the guest moves 2.8 Å", "top, eV": 1.91}]}, "run_times": ["r²SCAN relaxation of the perfect supercell, in our DFT code (128 atoms): 56 s on 16 vCPUs (AMD EPYC).", "r²SCAN single points at the full cutoff, on the fine mesh with a search for lower electronic states, and on the coarse mesh, in our DFT code, 2 runs (127 to 128 atoms): 384 to 399 s each on 32 vCPUs (AMD EPYC).", "single points in PBEsol, RPBE, optB86b-vdW, in our DFT code, 2 runs (127 to 128 atoms): 239 to 483 s each on 8 vCPUs (Intel Xeon).", "relaxations of a reference crystal or molecule in each functional, in our DFT code, 8 runs (1 to 2 atoms): 7 to 26 s each on 8 vCPUs (AMD EPYC).", "a search for forms and paths with the learned potential PET-OMat-S 1.0, which only proposes structures (127 atoms): 464 s on 8 vCPUs (AMD EPYC).", "a stretch of the search for the lowest path, which is many r²SCAN relaxations and elastic bands, in our DFT code (127 atoms): 129 s on one H100.", "r²SCAN single points at the full cutoff, on the fine mesh with a search for lower electronic states, and on the coarse mesh, in our DFT code, 5 runs (127 to 128 atoms): 36 to 55 s each on one H100.", "single points in PBEsol, RPBE, optB86b-vdW, in our DFT code, 2 runs (127 to 128 atoms): 14 to 23 s each on one H100.", "a search for single sites' forms with the learned potential PET-OMat-S 1.0, which only proposes structures, 2 runs (127 to 128 atoms): 162 to 436 s each on 4 vCPUs (AMD EPYC).", "r²SCAN relaxations of one site, in our DFT code, 2 runs (127 to 128 atoms): 64 to 262 s each on 8 vCPUs (AMD EPYC, AMD EPYC 9755)."]}